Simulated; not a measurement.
{"formula": "SiP2O7", "space_group": "P2_1/c", "property": "electric field gradients and quadrupole couplings", "method": {"name": "r²SCAN", "program": "dft", "known_error": "In our tests on 74 crystals, 83 quadrupole couplings of various elements lay typically 10% from the measured ones, and within 25% four times in five, though small ones can be far off."}, "notes": ["The gradients are for atoms at rest. Vzz is the tensor's principal value of largest size. A coupling is the size of eQVzz/h, for the isotope's tabulated quadrupole moment Q (Stone, IAEA, INDC(NDS)-0833, 2021). A site's number counts its element's sites in the structure's order.", "The remaining notes are on the crystal's structure and ground state.", "The gap in r²SCAN is typically 20 to 30% too narrow, by our tests."], "caution": "The crystal's structure or ground state is in some doubt; see the notes after the results.", "values": {"sites": {"Si": {"Vzz_1e21_V_per_m2": 3.42, "asymmetry": 0.27}, "P": {"Vzz_1e21_V_per_m2": 5.02, "asymmetry": 0.26}, "O1": {"Vzz_1e21_V_per_m2": 17.0, "asymmetry": 0.05, "Vzz_axis": "towards a neighbouring P", "isotope": "17O", "quadrupole_coupling_size_MHz": 10.5, "highest_NQR_line_MHz": 3.15}, "O2": {"Vzz_1e21_V_per_m2": 12.3, "asymmetry": 0.43, "Vzz_axis": "at 19° to its shortest bond (to P)", "isotope": "17O", "quadrupole_coupling_size_MHz": 7.61, "highest_NQR_line_MHz": 2.21}, "O3": {"Vzz_1e21_V_per_m2": 13.8, "asymmetry": 0.15, "Vzz_axis": "towards a neighbouring P", "isotope": "17O", "quadrupole_coupling_size_MHz": 8.54, "highest_NQR_line_MHz": 2.55}, "O4": {"Vzz_1e21_V_per_m2": 12.5, "asymmetry": 0.32, "Vzz_axis": "at 17° to its shortest bond (to P)", "isotope": "17O", "quadrupole_coupling_size_MHz": 7.77, "highest_NQR_line_MHz": 2.28}}}, "structure": {"cell": {"a": 4.307, "b": 7.156, "c": 6.294, "beta": 103.78}, "sites": [["Si", "2a", 0, 0, 0], ["P", "4e", 0.3871, 0.1117, 0.6833], ["O", "2d", 0.5, 0, 0.5], ["O", "4e", 0.1495, 0.5107, 0.2626], ["O", "4e", 0.2359, 0.207, 0.0913], ["O", "4e", 0.3102, 0.6433, 0.639]], "relaxed_in": "r²SCAN", "starting_structure": "a calculated one from the Materials Project"}, "ground_state": {"method": "r²SCAN", "program": "dft", "energy_above_hull_meV_per_atom": 63, "magnetic_order": "none"}, "notes_on_the_results": {"notes": ["By Löwdin's projections, O1's p orbital along the axis of Vzz holds 1.47 electrons, and the two across it 1.85 each on average; O3's p orbital along the axis of Vzz holds 1.51 electrons, and the two across it 1.82 each on average; O4's p orbital along the axis of Vzz holds 1.51 electrons, and the two across it 1.81 each on average. These counts move charge from anions to cations, so they compare only between sites with like neighbours, and to about 0.03 electron. In our tests such counts followed large changes of a gradient, but not always those of about 10%.", "The remaining notes are on the crystal's structure and ground state.", "The crystal lies 63 meV per atom above another structure of this formula, a measured one (COD 8103663) in space group P2_1/c too but with its atoms arranged differently."]}, "run_times": {"this_property": ["r²SCAN single point with electric field gradients (20 atoms, 216 k-points): 7 s on 16 vCPUs (AMD EPYC).", "r²SCAN single point (20 atoms, 216 k-points): 13 s on 16 vCPUs (AMD EPYC).", "Together these used 5.3 vCPU-minutes."]}}